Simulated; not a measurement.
{"formula": "LiScP2O7", "space_group": "P2_1", "property": "second-order optical susceptibility", "method": {"name": "r²SCAN perturbation theory to third order, for the electrons at low frequency with the ions held", "program": "The DFT code, with our own scripts for the figures over directions", "known_error": "In our tests on 17 crystals with gaps over 1.5 eV in r²SCAN, a main entry was typically 15% from the one measured with infrared light and at worst 3 times it, in NaNO₂, and small entries were far rougher."}, "notes": ["The response has local fields but no excitons, and keeps r²SCAN's own gap, which is about 5.5 eV on its k-mesh, though a mesh can miss the band edges.", "d is half of χ⁽²⁾, in Voigt's notation with x along a, y along b and z normal to both. Symmetry, and Kleinman's at low frequency, gives the entries that aren't listed, and all change sign in the inverted crystal.", "A powder's d is Kurtz and Perry's root mean square over orientations, which ignores phase matching. The largest d is a size, without its sign.", "Miller's ratio is the powder's d over the cube of the mean linear susceptibility.", "The remaining notes are on the crystal's structure and ground state.", "The gap in r²SCAN is typically 20 to 30% too narrow, by our tests."], "structure": {"cell": {"a": 4.942, "b": 8.392, "c": 7.066, "beta": 109.56}, "sites": [["Li", "2a", 0.1831, 0, 0.1604], ["Sc", "2a", 0.2142, 0.3543, 0.2321], ["P", "2a", 0.2086, 0.0684, 0.5782], ["P", "2a", 0.4044, 0.676, 0.0325], ["O", "2a", 0.0523, 0.5301, 0.3657], ["O", "2a", 0.1377, 0.1522, 0.3765], ["O", "2a", 0.2025, 0.8185, 0.992], ["O", "2a", 0.2419, 0.5192, 0.0145], ["O", "2a", 0.3988, 0.1974, 0.7364], ["O", "2a", 0.3914, 0.9221, 0.5838], ["O", "2a", 0.3966, 0.1762, 0.0912]], "relaxed_in": "r²SCAN", "starting_structure": "a measured one from the Crystallography Open Database"}, "values": {"powder_d_pm_per_V": 0.63, "largest_d_with_pump_and_harmonic_polarised_alike_pm_per_V": 0.88, "light_polarised_for_that_d": "at θ = 75° from z and φ = 32° from x", "d_pm_per_V": {"d16": 0.74, "d22": -0.72, "d14": 0.37, "d23": -0.31}, "refractive_indices_for_light_polarised": {"at θ = 11° from z and φ = 0° from x": 1.614, "along b": 1.635, "at θ = 79° from z and φ = 180° from x": 1.651}, "miller_ratio_pm_per_V": 0.136}, "ground_state": {"method": "r²SCAN", "program": "dft", "energy_above_hull_meV_per_atom": 0, "magnetic_order": "none"}, "run_times": {"this_property": ["r²SCAN DFPT Raman tensors and χ⁽²⁾ with their ground state (22 atoms, 24 k-points, further k-points of its own for the field's response): 42 s on 16 vCPUs (AMD EPYC)."]}}